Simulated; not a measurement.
{"formula": "CdAl2I8", "space_group": "C2/m", "property": "effective masses", "method": {"name": "r²SCAN+rVV10 without spin–orbit coupling or phonons, as the bare bands' conductivity masses, averaged over each edge's carriers at 300 K", "program": "The DFT code and BoltzTraP2 26.3.1", "known_error": "In our tests against HSE06 with spin–orbit coupling, r²SCAN's mean masses were 8% off for the electrons of 12 semiconductors and 13% off for the holes of nine, which were mostly too light."}, "notes": ["A carrier's mass is the harmonic mean over directions.", "The distance to the next band is the least at one k-point, among the states within 0.1 eV of the edge.", "Spin–orbit coupling on its heavy atoms can change the masses markedly.", "Coordinates of k are in the reciprocal axes of the conventional cell.", "The remaining notes are on the crystal's structure and ground state.", "The crystal lies 8 meV per atom above another structure of this formula, one built by analogy with a form of CdAl₂Cl₈, in space group Pc.", "The gap of a halide in r²SCAN+rVV10 is typically 25 to 35% too narrow, by our tests.", "With spin–orbit coupling a gap in r²SCAN+rVV10 is usually too narrow, so it needn't be nearer the real one than the gap without."], "caution": "Some of these results are doubtful; see the notes after them.", "values": {"electron_mass_mₑ": 0.91, "electron_masses_by_direction_mₑ": {"at 13° from the normal to the bc plane": 0.53, "along b": 0.91, "at 13° from c": 3.3}, "electron_density_of_states_mass_mₑ": 1.4, "effective_density_of_conduction_states_at_300_K_per_cm3": 4.2e+19, "conduction_bottom_at": "near k = (0.05, 0, 0.42)", "distance_to_the_next_conduction_band_eV": 0.58, "hole_mass_mₑ": 2.0, "hole_masses_by_direction_mₑ": {"along b": 0.81, "at 2° from c": 4.9, "at 2° from the normal to the bc plane": 12}, "hole_density_of_states_mass_mₑ": 3.6, "effective_density_of_valence_states_at_300_K_per_cm3": 1.7e+20, "valence_top_at": "Γ", "distance_to_the_next_valence_band_eV": 0.05}, "structure": {"cell": {"a": 14.67, "b": 8.687, "c": 6.908, "beta": 92.29}, "sites": [["Cd", "2a", 0, 0, 0], ["Al", "4i", 0.1755, 0, 0.6221], ["I", "4i", 0.1763, 0, 0.2522], ["I", "4i", 0.3388, 0, 0.7421], ["I", "8j", 0.0866, 0.2327, 0.7514]], "relaxed_in": "r²SCAN+rVV10", "starting_structure": "a calculated one from the Open Quantum Materials Database"}, "ground_state": {"method": "r²SCAN+rVV10", "program": "dft", "energy_above_hull_meV_per_atom": 8, "magnetic_order": "none"}, "notes_on_the_results": {"notes": ["With spin–orbit coupling the valence top is at a point near k = (0.17, 0, 0), so the holes' masses may differ from these.", "The remaining notes are on the crystal's structure and ground state.", "The crystal's relaxation moved far from the starting structure."]}, "run_times": {"this_property": ["r²SCAN+rVV10 single point with band energies, 5 runs (11 atoms, 24 k-points): from 12 s (bands at 39 k-points) to 41 s (bands at 320 k-points) on 16 vCPUs, summing to 1.9 min.", "r²SCAN+rVV10 single point with band energies, 2 runs (11 atoms, 24 k-points): 15 s (bands at 1 k-point) and 20 s (bands at 7 k-points) on 4 vCPUs (Intel Xeon).", "BoltzTraP2, band interpolation and Boltzmann transport (11 atoms, 7 bands, 535 irreducible k-points): 21 s on 4 vCPUs (AMD EPYC).", "Together these used 35 vCPU-minutes."]}}